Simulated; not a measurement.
{"material": "amorphous SiO₂/largely crystalline HfO₂ with an oxide layer of 50% Ce and 50% Y", "family": "dipole layers between amorphous silica and largely crystalline hafnia", "design": {"dopant": "Y", "codopant": "Ce", "share": 50}, "added_cations_1e14_per_cm2": {"Ce": 3.63, "Y": 3.63}, "method": "Learned potentials made this structure. NEP89 quenched the two films, and PET-MAD relaxed them, and then, with every mass set to 25 u, melted the middle of the stack at 5000 K, held it at 3200 K for 4.5 ps, cooled it to 1400 K in 9 ps and then to 100 K, and relaxed it. r²SCAN at 500 eV (PAW, Γ point, dipole correction) then relaxed it for up to 12 steps, towards 0.12 eV/Å. Atoms tagged 0 stayed where the potentials put them, and those tagged 2 moved as one body. The undoped stacks' and crystalline oxides' values were calculated beforehand in the DFT code, with the same PAW files. A threshold shift is the vacuum step of a blank, which is the same stack with a layer of HfO₂, less this stack's.", "check_against_measurements": "This method missed its check: for six elements, differences between mean shifts were 0.32 V off, where 0.25 was allowed and predicting no change gives 0.44. That supports a large change's direction, and not its size. The other quantities are unchecked. No measured shift was compared for Ce. Measured with Y alone, in other stacks: −0.14 V for 0.1 nm of its oxide, and −0.22 V for 0.7 nm (Zheng et al., IEEE Transactions on Electron Devices, 2022).", "limits": "There is no silicon channel, gate metal or fixed charge, and the layer was put at the interface by hand. The potentials have no explicit long-range electrostatics. PET-MAD's energies favour large dipoles more than r²SCAN's do, so it probably exaggerates differences between layers. The slab's free faces can set its gap. The melt's height is fixed by an assumed volume for each oxide, which the added thickness mostly repeats.", "note": "This is one small glass. Its step scatters from glass to glass by 0.6 to 1.2 V, depending on the layer, so only the mean of many is a prediction. A state's shares are as the DFT code divides it among the atoms, and another division would give other shares.", "zero_of_the_shifts": "The blank only adds HfO₂ to HfO₂, which should shift nothing, yet its vacuum step lies 0.26 ± 0.05 V from that of the stack with no layer, for an unknown cause. So the zero of these shifts is unsure by about that much, and those from the blank were mostly more negative than the measured ones.", "threshold_shift_of_all_cells_V": {"mean": -0.413, "standard_error": 0.062, "cells": 125, "mean_from_the_stack_with_no_layer": -0.145}, "r2SCAN": {"vacuum_step_hafnia_less_silica_eV": -0.591, "slab_gap_eV": 0.59, "highest_filled_state_shares": {"O": 0.93, "Si": 0.0, "Hf": 0.03, "Ce": 0.03, "Y": 0.01}, "lowest_empty_state_shares": {"O": 0.04, "Si": 0.0, "Hf": 0.0, "Ce": 0.95, "Y": 0.0}, "threshold_shift_V": -1.305, "largest_force_left_eV_per_angstrom": 0.107, "dopants": {"Ce": {"effective_coordination_number": 4.9, "oxygen_bond_angstrom": 2.245, "share_of_its_oxygens_on_Si": 0.43, "share_of_its_oxygens_on_Hf": 0.7}, "Y": {"effective_coordination_number": 6.0, "oxygen_bond_angstrom": 2.318, "share_of_its_oxygens_on_Si": 0.39, "share_of_its_oxygens_on_Hf": 0.65}}, "Si_O_Si_bridges": 39, "oxygens_on_one_Si": 18, "O_O_bonds": 0}, "structure_from_the_learned_potentials": {"cell_angstrom": [10.5, 10.5, 30.0], "elements": "O O O O Si Si O Si Si Si Si O O Si O O O O Si O O O Si O O O Si Si O Si Si Si Si O O O O Si O O O Si O Si O O O O Si O O O O O O Si Si O Si O O O O O Si O O O O Si O O Hf O O O O O O O O O O O O O O Hf O Hf O Hf O O Hf O O O O O Hf Hf O Hf O O O O O Hf O Hf Hf Hf O Hf O Hf O Hf O O O O O O Hf Hf Hf O Hf O O O Hf Hf Hf O O O O Hf Hf O Ce Y Y O Y O O O O Ce O O Ce O O Y Ce O O O O O", "tags": "1110011010111111010010010010010001010111011110111000001101001110101001011121111211222112221122121211212122222221122212121212111222121121211211121111111111111111111111", "positions_angstrom": [[1.639, 2.671, 10.256], [8.054, 3.146, 13.133], [9.344, 0.742, 15.342], [1.158, 9.436, 7.577], [10.282, 9.322, 8.383], [5.339, 4.899, 12.44], [1.801, 1.827, 12.869], [3.871, 9.848, 6.891], [8.466, 1.49, 16.573], [7.702, 5.45, 6.842], [4.02, 0.155, 9.746], [4.203, 7.634, 11.07], [1.247, 4.867, 11.567], [5.631, 7.629, 15.024], [1.94, 6.589, 13.492], [5.948, 9.17, 15.337], [6.388, 6.367, 6.643], [10.447, 9.196, 12.604], [8.786, 3.986, 9.236], [4.925, 8.612, 6.721], [10.266, 4.49, 9.55], [4.45, 1.598, 9.212], [5.206, 7.167, 7.404], [8.187, 9.708, 11.17], [5.641, 7.363, 8.969], [8.546, 9.056, 5.803], [2.283, 5.188, 12.757], [4.771, 2.083, 7.699], [7.656, 3.997, 6.108], [1.271, 4.244, 10.062], [1.164, 9.407, 5.965], [3.706, 4.853, 8.299], [9.131, 0.048, 6.206], [4.691, 5.116, 9.568], [3.899, 6.18, 7.364], [8.042, 3.39, 10.538], [9.299, 10.493, 7.836], [7.191, 2.806, 11.797], [5.487, 10.092, 10.212], [6.127, 6.006, 11.479], [9.624, 7.906, 7.922], [9.83, 9.888, 11.307], [10.035, 7.122, 18.688], [6.617, 10.188, 11.394], [3.056, 9.135, 12.98], [0.422, 7.996, 5.557], [2.78, 0.382, 10.794], [5.72, 3.446, 11.828], [5.156, 6.538, 10.274], [3.931, 3.467, 7.468], [6.352, 2.299, 7.567], [4.395, 0.877, 6.656], [0.125, 0.099, 5.5], [2.744, 9.601, 5.706], [5.822, 9.294, 12.498], [1.611, 1.417, 11.313], [9.46, 7.758, 6.287], [6.485, 5.042, 16.897], [7.792, 2.586, 6.914], [8.871, 6.288, 6.067], [5.696, 4.882, 13.986], [6.887, 1.223, 11.781], [4.625, 7.117, 16.216], [8.246, 1.367, 5.924], [4.405, 8.409, 12.507], [8.867, 2.793, 8.125], [10.483, 0.936, 11.333], [2.251, 5.004, 8.998], [7.91, 5.144, 8.448], [5.255, 4.046, 17.273], [3.472, 9.816, 8.479], [10.481, 9.284, 9.959], [1.315, 8.586, 13.949], [8.464, 3.019, 16.097], [1.508, 9.502, 24.498], [5.215, 9.32, 18.205], [2.026, 0.267, 18.057], [5.967, 2.679, 17.655], [5.555, 9.452, 20.825], [6.75, 6.003, 24.5], [9.472, 4.184, 18.503], [2.915, 2.585, 20.864], [1.822, 7.751, 22.681], [9.565, 9.506, 24.448], [9.562, 6.011, 24.455], [9.168, 5.807, 16.478], [1.298, 5.396, 16.817], [5.602, 0.754, 24.069], [4.352, 4.261, 22.488], [8.194, 6.007, 22.978], [2.861, 9.482, 20.897], [4.248, 7.881, 20.249], [4.352, 0.754, 22.483], [7.078, 4.256, 22.685], [9.898, 4.174, 20.458], [7.077, 0.755, 22.684], [5.719, 3.023, 20.637], [4.308, 6.014, 24.446], [10.206, 9.202, 17.077], [10.024, 4.286, 14.544], [5.606, 4.255, 24.072], [5.602, 1.053, 20.716], [7.076, 7.756, 22.687], [4.129, 4.112, 20.384], [1.825, 0.754, 22.681], [9.604, 0.755, 22.494], [9.564, 2.505, 24.449], [6.751, 9.506, 24.5], [1.823, 4.258, 22.675], [2.94, 9.503, 22.964], [4.309, 9.506, 24.438], [9.296, 0.844, 20.113], [0.163, 7.222, 16.759], [0.36, 0.753, 24.076], [9.604, 4.258, 22.496], [5.602, 7.755, 24.073], [0.773, 5.678, 20.616], [0.36, 4.254, 24.076], [6.081, 7.136, 19.635], [0.358, 7.752, 24.079], [7.758, 8.169, 17.656], [1.506, 6.0, 24.499], [8.388, 9.526, 20.777], [1.507, 2.507, 24.492], [7.199, 0.533, 16.587], [8.513, 2.521, 20.897], [0.582, 0.405, 16.735], [2.943, 6.005, 22.967], [8.192, 9.505, 22.977], [4.31, 2.506, 24.437], [2.078, 0.76, 20.021], [6.751, 2.505, 24.496], [7.026, 0.617, 19.312], [2.745, 7.871, 18.834], [8.194, 2.505, 22.975], [6.946, 8.969, 19.415], [2.941, 2.507, 22.962], [1.982, 7.757, 15.86], [9.426, 1.286, 17.891], [9.605, 7.752, 22.494], [0.46, 2.106, 20.074], [10.29, 4.079, 16.713], [5.429, 0.797, 17.608], [4.352, 7.754, 22.485], [8.145, 8.962, 15.717], [2.922, 2.032, 14.914], [7.652, 4.885, 14.95], [0.404, 10.021, 20.112], [7.892, 5.978, 18.519], [4.21, 1.037, 19.317], [3.508, 6.046, 20.87], [2.368, 4.155, 14.028], [1.601, 10.318, 15.106], [0.708, 7.716, 20.323], [3.762, 5.125, 12.114], [8.454, 5.593, 20.655], [3.091, 5.712, 15.568], [4.728, 7.33, 13.696], [10.01, 7.911, 14.92], [3.392, 9.025, 17.068], [10.095, 2.453, 13.817], [0.951, 2.428, 15.973], [4.123, 3.766, 16.072], [4.058, 0.708, 16.215], [7.135, 7.04, 14.885], [4.346, 4.639, 18.476]]}, "structure_after_r2SCAN": {"cell_angstrom": [10.5, 10.5, 30.0], "elements": "O O O O Si Si O Si Si Si Si O O Si O O O O Si O O O Si O O O Si Si O Si Si Si Si O O O O Si O O O Si O Si O O O O Si O O O O O O Si Si O Si O O O O O Si O O O O Si O O Hf O O O O O O O O O O O O O O Hf O Hf O Hf O O Hf O O O O O Hf Hf O Hf O O O O O Hf O Hf Hf Hf O Hf O Hf O Hf O O O O O O Hf Hf Hf O Hf O O O Hf Hf Hf O O O O Hf Hf O Ce Y Y O Y O O O O Ce O O Ce O O Y Ce O O O O O", "tags": "1110011010111111010010010010010001010111011110111000001101001110101001011121111211222112221122121211212122222221122212121212111222121121211211121111111111111111111111", "positions_angstrom": [[1.648, 2.658, 10.239], [8.207, 3.075, 13.12], [9.584, 0.703, 15.305], [1.158, 9.436, 7.577], [10.282, 9.322, 8.383], [5.467, 4.887, 12.443], [1.874, 1.833, 12.85], [3.871, 9.848, 6.891], [8.726, 1.452, 16.551], [7.702, 5.45, 6.842], [4.051, 0.144, 9.742], [4.279, 7.587, 11.1], [1.35, 4.836, 11.585], [5.854, 7.606, 15.009], [2.076, 6.575, 13.482], [6.151, 9.146, 15.324], [6.388, 6.367, 6.643], [10.563, 9.186, 12.61], [8.786, 3.986, 9.236], [4.925, 8.612, 6.721], [10.268, 4.478, 9.594], [4.45, 1.598, 9.212], [5.206, 7.167, 7.404], [8.266, 9.689, 11.19], [5.641, 7.363, 8.969], [8.546, 9.056, 5.803], [2.398, 5.162, 12.768], [4.771, 2.083, 7.699], [7.656, 3.997, 6.108], [1.289, 4.24, 10.07], [1.164, 9.407, 5.965], [3.706, 4.853, 8.299], [9.131, 0.048, 6.206], [4.708, 5.096, 9.558], [3.899, 6.18, 7.364], [8.056, 3.374, 10.53], [9.299, 10.493, 7.836], [7.281, 2.765, 11.817], [5.525, 10.093, 10.211], [6.221, 5.963, 11.427], [9.624, 7.906, 7.922], [9.907, 9.864, 11.322], [10.352, 7.091, 18.664], [6.688, 10.164, 11.372], [3.198, 9.128, 12.975], [0.422, 7.996, 5.557], [2.808, 0.366, 10.79], [5.81, 3.404, 11.886], [5.201, 6.503, 10.268], [3.931, 3.467, 7.468], [6.352, 2.299, 7.567], [4.395, 0.877, 6.656], [0.125, 0.099, 5.5], [2.744, 9.601, 5.706], [5.93, 9.257, 12.481], [1.658, 1.411, 11.298], [9.46, 7.758, 6.287], [6.744, 5.011, 16.863], [7.792, 2.586, 6.914], [8.871, 6.288, 6.067], [5.884, 4.906, 13.975], [6.953, 1.191, 11.782], [4.887, 7.055, 16.218], [8.246, 1.367, 5.924], [4.528, 8.371, 12.518], [8.867, 2.793, 8.125], [10.534, 0.925, 11.357], [2.251, 5.004, 8.998], [7.91, 5.144, 8.448], [5.507, 4.024, 17.242], [3.472, 9.816, 8.479], [10.526, 9.286, 9.953], [1.479, 8.586, 13.949], [8.726, 2.978, 16.053], [1.906, 9.501, 24.492], [5.517, 9.28, 18.192], [2.329, 0.204, 18.037], [6.215, 2.643, 17.581], [5.924, 9.445, 20.804], [7.148, 6.003, 24.495], [9.767, 4.153, 18.494], [3.278, 2.579, 20.852], [2.22, 7.751, 22.675], [9.964, 9.506, 24.442], [9.96, 6.01, 24.449], [9.418, 5.761, 16.455], [1.548, 5.352, 16.764], [6.001, 0.753, 24.063], [4.751, 4.26, 22.482], [8.593, 6.006, 22.973], [3.235, 9.478, 20.884], [4.6, 7.872, 20.246], [4.75, 0.753, 22.477], [7.476, 4.255, 22.679], [10.248, 4.18, 20.45], [7.475, 0.754, 22.679], [6.072, 3.019, 20.592], [4.706, 6.013, 24.44], [10.463, 9.178, 17.041], [10.234, 4.237, 14.482], [6.004, 4.255, 24.066], [5.961, 1.056, 20.707], [7.474, 7.755, 22.681], [4.476, 4.11, 20.39], [2.224, 0.753, 22.675], [10.003, 0.755, 22.489], [9.962, 2.504, 24.444], [7.149, 9.505, 24.495], [2.221, 4.257, 22.669], [3.338, 9.502, 22.959], [4.707, 9.506, 24.432], [9.654, 0.84, 20.115], [0.41, 7.181, 16.749], [0.758, 0.753, 24.07], [10.002, 4.257, 22.49], [6.0, 7.754, 24.067], [1.135, 5.654, 20.588], [0.759, 4.254, 24.07], [6.442, 7.122, 19.628], [0.756, 7.752, 24.073], [8.058, 8.128, 17.62], [1.905, 6.0, 24.493], [8.758, 9.507, 20.748], [1.905, 2.507, 24.486], [7.463, 0.491, 16.563], [8.885, 2.513, 20.888], [0.86, 0.374, 16.761], [3.341, 6.005, 22.962], [8.591, 9.505, 22.971], [4.708, 2.506, 24.431], [2.444, 0.744, 20.012], [7.149, 2.504, 24.49], [7.358, 0.602, 19.281], [3.056, 7.846, 18.845], [8.593, 2.504, 22.969], [7.292, 8.973, 19.413], [3.34, 2.506, 22.957], [2.231, 7.732, 15.834], [9.714, 1.272, 17.847], [10.003, 7.752, 22.489], [0.817, 2.086, 20.0], [10.533, 4.044, 16.707], [5.687, 0.757, 17.585], [4.75, 7.753, 22.479], [8.383, 8.931, 15.693], [3.147, 2.002, 14.91], [7.86, 4.87, 14.933], [0.763, 10.011, 20.114], [8.178, 5.96, 18.529], [4.545, 1.004, 19.312], [3.87, 6.047, 20.861], [2.532, 4.132, 14.037], [1.806, 10.317, 15.075], [1.018, 7.706, 20.344], [3.887, 5.111, 12.14], [8.826, 5.602, 20.641], [3.337, 5.7, 15.525], [4.877, 7.318, 13.723], [10.222, 7.868, 14.91], [3.673, 8.962, 17.087], [10.253, 2.388, 13.834], [1.172, 2.39, 15.942], [4.353, 3.762, 16.047], [4.295, 0.698, 16.208], [7.357, 7.026, 14.834], [4.63, 4.61, 18.464]]}, "run_times": ["melt and quench of 2 cells with the learned potential PET-MAD, 64 runs (166 atoms): 2,122 to 6,489 s each on 4 vCPUs (AMD EPYC, Intel Xeon).", "r²SCAN relaxation, 128 runs (166 atoms): 437 to 18,633 s each on 16 vCPUs (AMD EPYC, Intel Xeon).", "HSE06 single point, 4 runs (166 atoms): 492 to 839 s each on 16 vCPUs (AMD EPYC)."]}